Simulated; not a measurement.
{"material": "amorphous Ti₇₁Nb₂₉ oxide", "nominal_atomic_percent": {"Nb": 9.22, "O": 68.2, "Ti": 22.58}, "how_its_cells_were_made": "The learned potential PET-MAD-S 1.6 cooled 6 melts of about 101 atoms (starting temperature 3400 to 3700 K) at 74 to 81 K/ps, with its pressure corrected to DFT's, to 45% of their starting temperature, and then to 300 K in a few ps. VASP, in r²SCAN+rVV10 without spin, then relaxed each glass's atoms and volume at 0 K. Springs kept the hot anions from pairing. So fast a quench leaves more disorder than a real glass has, and the composition may really crystallise or unmix.", "cells": 6, "density": {"method": "The volume that VASP's r²SCAN+rVV10 gave after the learned potential's quench.", "known_error": "It was 4% from the measured density (root mean square) in 45 oxide glasses and dense films.", "g_per_cm3": 4.15}, "thermal_conductivity": {"method": "Calculated by the harmonic theory of Allen and Feldman, in r²SCAN+rVV10 without spin, by our plane-wave PAW DFT code. That relaxed each cell's atoms again at its volume, to 0.003 eV/Å, and found its force constants by perturbation theory, at 500 eV and Γ. They were interpolated to 4×4×4 wavevectors, with the long-ranged forces of the Born charges. A mode's diffusivity sums its couplings to the others by the heat flux, and we gave that sum's delta function a Gaussian's standard deviation of 1.1 to 1.2 meV, which is four spacings of the lower half of the modes. The modes have Bose–Einstein statistics, and the structure is frozen at every temperature. Anharmonicity, the long free paths of sound waves, any electrons' heat and a film's interfaces are left out.", "known_error": "It usually reads low, and it failed its check on films. For about 55 bulk oxide glasses at room temperature, it gave a median 0.8 of the measured value, and 0.65 to 1.1 for eight in ten. About a quarter of those were measured as diffusivities, which we multiplied by our own heat capacities. For 19 oxide and nitride films the median was 0.8 too, but that range was 0.5 to 1.6, and it predicted the changes between one laboratory's films no better than assuming none. In–Zn and In–Ga–Zn oxides read 0.45 to 0.75, and no oxide of Hf or Zr could be checked. Other temperatures are nearly unchecked, and the cold values can be much lower still, as Si₃N₄'s was at 100 K.", "numerical_tests": "In tests on three to fourteen oxide cells each, other k-points, a higher cutoff or HSE06 moved the value at 300 K by under 2%. Twice the atoms moved Al₂O₃'s by 2%, and SiO₂'s by −1 ± 8%. VASP's force constants, with our own sum, agreed within 3% in two cells.", "cautions": ["Some of these results are doubtful; see the notes after them."], "at_300_k_w_per_m_k": 1.04, "its_standard_error_over_the_cells": 0.02, "by_cell_at_300_k_w_per_m_k": {"1": 1.08, "2": 1.11, "3": 1.06, "4": 0.965, "5": 1.06, "6": 0.998}, "thermal_diffusivity_at_300_k_mm2_per_s": 0.419, "by_temperature_w_per_m_k": {"100 K": 0.485, "150 K": 0.697, "200 K": 0.851, "250 K": 0.962, "300 K": 1.04, "400 K": 1.15, "500 K": 1.21, "600 K": 1.24}, "notes_on_the_results": {"cautions": ["In cells 1 and 2, some interpolated modes away from Γ are imaginary, and are left out.", "In cell 2, halving or doubling the Gaussian changes the value at 100 K by 12%."]}}, "minimum_thermal_conductivity": {"method": "Cahill and Pohl's formula, for comparison, with the speeds of sound from Voigt's averages of VASP's r²SCAN+rVV10 elastic constants. For those a learned potential proposed how the ions follow a strain.", "known_error": "For about 75 oxides and nitrides, the value at 300 K was a median 1.0 times the measured one, and 0.7 to 1.6 for eight in ten. Such cells' Young's moduli average about a fifth under the measured ones, so the speeds are probably a tenth low.", "longitudinal_and_transverse_speeds_km_per_s": [5.67, 3.07], "at_300_k_w_per_m_k": 1.1, "at_high_temperature_w_per_m_k": 1.2}, "thermodynamics": {"method": "Our harmonic sums over the same r²SCAN+rVV10 modes of our DFT code, at constant volume.", "known_error": "They weren't checked against measurements. They leave out anharmonicity, expansion, the glass transition and the configurational entropy.", "heat_capacity_j_per_g_k": {"100 K": 0.224, "150 K": 0.357, "200 K": 0.462, "250 K": 0.542, "300 K": 0.601, "400 K": 0.678, "500 K": 0.722, "600 K": 0.75}, "vibrational_entropy_at_300_k_j_per_k_and_mole_of_atoms": 17.8, "zero_point_energy_mev_per_atom": 73.8}, "vibrations": {"method": "Our sums over the same harmonic r²SCAN+rVV10 modes and Allen–Feldman diffusivities of our DFT code, with the cells pooled. A participation ratio is 1 where all atoms share a mode's energy equally.", "known_error": "They weren't checked against measurements. In four cells of various glasses, VASP's wavenumbers agreed within about 5 cm⁻¹ (root mean square). So small a cell describes the lowest band poorly, and overstates a localised mode's participation ratio.", "columns": ["per cent of the modes", "their mean diffusivity in mm²/s", "per cent of the conductivity at 300 K", "their mean participation ratio at Γ", "per cent of the infrared intensity at Γ, by the Born charges of every cell"], "by_wavenumber_per_cm": {"0 to 100": [6.0, 0.781, 15.3, 0.32, 0.9], "100 to 200": [16.1, 0.507, 25.5, 0.42, 5.4], "200 to 300": [18.1, 0.422, 22.2, 0.46, 13.6], "300 to 400": [15.1, 0.35, 13.8, 0.44, 17.3], "400 to 500": [13.7, 0.31, 9.6, 0.4, 21.1], "500 to 600": [11.7, 0.295, 6.5, 0.35, 18.8], "600 to 700": [8.0, 0.254, 3.2, 0.29, 13.2], "700 to 800": [4.4, 0.337, 1.8, 0.27, 4.5], "800 to 900": [4.4, 0.364, 1.6, 0.23, 3.3], "900 to 1000": [2.4, 0.281, 0.5, 0.12, 1.8], "1000 to 1100": [0.1, 0.127, 0.0, 0.04, 0.1]}}, "dielectric_response": {"method": "Perturbation theory in r²SCAN+rVV10 by our DFT code, on a shifted 2×2×2 mesh, with the ions' part from the harmonic modes at Γ. One soft mode can dominate that part in a cell, so these are medians over every cell.", "known_error": "These weren't themselves checked against measurements. In 356 oxide cells both constants were a median 2% above those of a method in VASP, whose static constant erred by about 25% against measured oxides. That one was 1.6 to 1.8 times too high for five of nine films with much La or Zr, and only 0.4 to 0.6 of the four highest measured constants, those of Nb₂O₅, SrTa₂O₆, LaLuO₃ and a bismuth borate.", "electronic_dielectric_constant": 5.34, "static_dielectric_constant": 30.9, "mean_born_charges_e": {"Nb": 6.36, "O": -2.66, "Ti": 5.41}}, "run_times": ["r²SCAN+rVV10 relaxation, perturbation theory with a field and Allen–Feldman sums in our DFT code, 6 runs (97 to 104 atoms): 489 to 621 s each on 16 vCPUs (AMD EPYC)."]}